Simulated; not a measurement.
{"formula": "CaLaPdAu", "space_group": "Amm2", "property": "plasma frequency and Fermi velocity", "method": {"name": "r²SCAN", "program": "The DFT code and BoltzTraP2 26.3.1", "known_error": "In our tests on 28 metals, its plasma frequencies missed the measured ones by 13% in the median and were mostly too high, most of all in the magnets Fe and FeSn, at 1.7 and 2.6 times the measured."}, "notes": ["BoltzTraP2 interpolated the bands from 342 irreducible k-points. The sums over the Fermi surface are at 300 K, without spin–orbit coupling. The plasma frequency is Drude's, unscreened. All electrons are taken to have one mean free path λ, which isn't calculated. Correlations that make electrons heavier are left out."], "structure": {"cell": {"a": 4.5, "b": 4.017, "c": 11.274}, "sites": [["Ca", "2a", 0, 0, 0], ["La", "2b", 0.5, 0, 0.2746], ["Pd", "2a", 0, 0, 0.7241], ["Au", "2b", 0.5, 0, 0.5561]], "relaxed_in": "r²SCAN", "starting_structure": "a calculated one from the Alexandria database"}, "values": {"plasma_frequency_eV": 3.96, "rms_fermi_velocity_1e5_m_per_s": 4.87, "resistivity_times_mean_free_path_1e-16_ohm_m2": 16.2, "lowest_plasma_frequency_eV": 2.97, "highest_plasma_frequency_eV": 4.52, "resistivity_times_mean_free_path_along_best_axis_1e-16_ohm_m2": 13.3, "resistivity_times_mean_free_path_along_worst_axis_1e-16_ohm_m2": 26.2}, "ground_state": {"method": "r²SCAN", "program": "dft", "energy_above_hull_meV_per_atom": 3, "magnetic_order": "none"}, "notes_on_the_results": {"notes": ["The plasma frequency is 4.52 eV along a, 4.21 along b and 2.97 along c, with a root mean square of 3.96. On their own k-mesh, these sums have 0.65 states per eV and atom at the Fermi level.", "The resistivity times λ is 13.3 × 10⁻¹⁶ Ω m² along a, 14.0 along b and 26.2 along c, with a harmonic mean of 16.2."]}, "run_times": {"this_property": ["r²SCAN single point with band energies, 3 runs (4 atoms, 480 k-points): from 22 s (bands at 132 k-points) to 32 s (bands at 320 k-points) on 4 vCPUs (AMD EPYC), summing to 78 s.", "BoltzTraP2, band interpolation and Boltzmann transport, 2 runs (4 atoms, 3 bands): 5 s (342 irreducible k-points) and 6 s (132 irreducible k-points) on 4 vCPUs (AMD EPYC).", "Together these used 5.9 vCPU-minutes."]}}